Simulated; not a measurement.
{"formula": "Sr2LaAgTe4", "space_group": "P2/m", "property": "electric field gradients and quadrupole couplings", "method": {"name": "r²SCAN+rVV10", "program": "dft", "known_error": "In our tests on 74 crystals, 83 quadrupole couplings of various elements lay typically 10% from the measured ones, and within 25% four times in five, though small ones can be far off."}, "notes": ["The gradients are for atoms at rest. Vzz is the tensor's principal value of largest size. A coupling is the size of eQVzz/h, for the isotope's tabulated quadrupole moment Q (Stone, IAEA, INDC(NDS)-0833, 2021). A site's number counts its element's sites in the structure's order.", "Spin–orbit coupling is left out, which can move the gradients at and beside Te. In our tests it moved some heavy elements' by next to nothing, and Bi's in Bi₂Se₃ by over half.", "The remaining notes are on the crystal's structure and ground state.", "r²SCAN+rVV10 puts Cu's and Ag's filled d levels too high, so such a compound's gap is typically 0.6 to 1.1 eV too narrow, and can close."], "values": {"sites": {"Ag": {"Vzz_1e21_V_per_m2": 2.56, "asymmetry": 0.25}, "Sr1": {"Vzz_1e21_V_per_m2": -1.08, "asymmetry": 0.04, "isotope": "87Sr", "quadrupole_coupling_size_MHz": 7.95, "highest_NQR_line_MHz": 1.32}, "Sr2": {"Vzz_1e21_V_per_m2": -0.58, "asymmetry": 0.52, "isotope": "87Sr", "quadrupole_coupling_size_MHz": 4.29, "highest_NQR_line_MHz": 0.699}, "La": {"Vzz_1e21_V_per_m2": -3.47, "asymmetry": 0.36, "Vzz_axis": "towards a neighbouring Te", "isotope": "139La", "quadrupole_coupling_size_MHz": 17.3, "highest_NQR_line_MHz": 3.66}, "Te1": {"Vzz_1e21_V_per_m2": -1.05, "asymmetry": 0.33}, "Te2": {"Vzz_1e21_V_per_m2": -6.07, "asymmetry": 0.24}}}, "structure": {"cell": {"a": 7.902, "b": 4.625, "c": 7.989, "beta": 109.94}, "sites": [["Ag", "1a", 0, 0, 0], ["Sr", "1f", 0, 0.5, 0.5], ["Sr", "1g", 0.5, 0, 0.5], ["La", "1e", 0.5, 0.5, 0], ["Te", "2m", 0.2514, 0, 0.7587], ["Te", "2n", 0.2382, 0.5, 0.2306]], "relaxed_in": "r²SCAN+rVV10", "starting_structure": "a calculated one from the Alexandria database"}, "ground_state": {"method": "r²SCAN+rVV10", "program": "dft", "energy_above_hull_meV_per_atom": 107, "magnetic_order": "none"}, "run_times": {"this_property": ["r²SCAN+rVV10 single point with electric field gradients (8 atoms, 128 k-points): 27 s on 4 vCPUs (AMD EPYC)."]}}